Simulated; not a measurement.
{"formula": "CuTi(PO4)2", "space_group": "P1", "property": "magnetic moments under pressure", "method": {"name": "r²SCAN, from cells of slightly less and more volume with the shape and atoms relaxed, at 0 K", "program": "dft", "known_error": "In our tests of r²SCAN on three strongly magnetic metals, the net moment's fall with pressure was within 12% of the measured one in two of them, but three times too small in YFe₂, and in 29 crystals whose d ln m/d ln V was 1 or more, another meta-GGA found no magnetic order in half, and typically differed by a factor of two in the rest."}, "notes": ["The remaining notes are on the crystal's structure and ground state.", "Without a U, r²SCAN can turn an insulating oxide or halide with moments into a metal.", "r²SCAN can give a metal moments that are too large, or that the real one lacks, and can choose the wrong order."], "caution": "The crystal's structure or ground state is in some doubt; see the notes after the results.", "values": {"log_moment_slope_with_log_volume": 0.01, "hydrostatic_bulk_modulus_GPa": 119}, "structure": {"cell": {"a": 8.267, "b": 8.33, "c": 8.539, "alpha": 117.64, "beta": 92.31, "gamma": 118.23}, "sites": [["Cu", "1a", 0, 0, 0], ["Cu", "1a", 0.1335, 0.7056, 0.8467], ["Cu", "1a", 0.5, 0.0012, 0.5041], ["Ti", "1a", 0.355, 0.2936, 0.6536], ["Ti", "1a", 0.6389, 0.7109, 0.3566], ["Ti", "1a", 0.8561, 0.2894, 0.1517], ["P", "1a", 0.0534, 0.7886, 0.5382], ["P", "1a", 0.2384, 0.4831, 0.0344], ["P", "1a", 0.4523, 0.2121, 0.2584], ["P", "1a", 0.5405, 0.8019, 0.7584], ["P", "1a", 0.754, 0.5251, 0.9706], ["P", "1a", 0.936, 0.2133, 0.47], ["O", "1a", 0.0137, 0.5703, 0.379], ["O", "1a", 0.0508, 0.8131, 0.725], ["O", "1a", 0.0727, 0.2969, 0.0471], ["O", "1a", 0.1069, 0.2001, 0.5275], ["O", "1a", 0.1798, 0.6078, 0.9942], ["O", "1a", 0.2548, 0.9718, 0.561], ["O", "1a", 0.2601, 0.0644, 0.1016], ["O", "1a", 0.3063, 0.3655, 0.8811], ["O", "1a", 0.389, 0.84, 0.8199], ["O", "1a", 0.3946, 0.6429, 0.2299], ["O", "1a", 0.44, 0.1722, 0.4192], ["O", "1a", 0.4854, 0.5697, 0.6926], ["O", "1a", 0.5223, 0.4511, 0.3435], ["O", "1a", 0.5671, 0.8348, 0.5933], ["O", "1a", 0.5945, 0.3473, 0.778], ["O", "1a", 0.615, 0.1889, 0.1915], ["O", "1a", 0.6754, 0.6222, 0.1222], ["O", "1a", 0.7342, 0.0145, 0.4298], ["O", "1a", 0.7398, 0.9648, 0.921], ["O", "1a", 0.8185, 0.4039, 0.0201], ["O", "1a", 0.8932, 0.8128, 0.4778], ["O", "1a", 0.9152, 0.7113, 0.9638], ["O", "1a", 0.9373, 0.1854, 0.2784], ["O", "1a", 0.9474, 0.4107, 0.6149]], "relaxed_in": "r²SCAN", "starting_structure": "a calculated one from the Alexandria database"}, "ground_state": {"method": "r²SCAN", "program": "dft", "energy_above_hull_meV_per_atom": 47, "magnetic_order": "ferromagnetic", "kind_of_order_is_decided_in_this_method": false}, "notes_on_the_results": {"notes": ["With 2% less and more volume (steps of 0.02 in ln V), and the shape and atoms relaxed, in the same magnetic order, the pressure changes by +2.43 and −2.31 GPa, which is a bulk modulus of 119 GPa. Each 1% of volume changes a by 0.30%, b by 0.39% and c by 0.31%, and the angles too.", "The integral of the spin density's size, which is 0.09 μB per atom, changes by −0.01% when squeezed and by +0.03% when stretched, so d ln m/d ln V is 0.01. The net moment doesn't change.", "The remaining notes are on the crystal's structure and ground state.", "The crystal's relaxation began in space group R3 with 36 atoms in the primitive cell, and didn't keep that symmetry.", "Another structure of this formula, one from the Materials Project in space group P2_1/m, lies 22 meV per atom below the crystal.", "The magnetic order is undecided, since the lowest states are too close to rank with confidence.", "The ground state's Fermi level lies about 0.1 eV above a gap of about 0.7 eV, with 1 electron between them for every 36 atoms, and about 0.4 eV below a gap of about 0.7 eV, with 2 holes between them for every 36 atoms."]}, "run_times": {"this_property": ["r²SCAN relaxation in a fixed cell, 11 runs (36 atoms, 6×6×6 k-mesh, spin-polarised): from 6.3 min (7 steps) to 24 min (6 steps) on 16 vCPUs, summing to 2.4 h."]}}